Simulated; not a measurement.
{"formula": "Sr3Ca2Ir", "space_group": "C2/c", "property": "relaxed structure and formation energy", "method": {"name": "r²SCAN+rVV10", "program": "our DFT code", "known_error": "On crystals of molecules or chains in our tests, it missed measured formation enthalpies by 0.07 eV per atom and volumes by 3% on average. Its competing phases and elements may have used any of our builds. Put on one zero, their energies agreed within 0.13 meV per atom in nine of ten, but about one magnetic run in fifty ended in another state."}, "notes": ["A learned potential took the relaxation's first steps, and DFT finished it. No distortion of lower symmetry was looked for, except any that an order of spins or orbitals brings, so the crystal may be unstable against one.", "The values with spin–orbit coupling rest on a further run, with no atom moved and the spins started along c. All the others leave it out. In our tests on six compounds, our DFT code and VASP differed by 0.01 eV per atom on average in the coupling's effect on the formation energy.", "The hull is built from a list of measured and predicted phases of these elements, in the same method. Most of those were relaxed by a learned potential and then loosely by DFT, which in a few left the potential's cell as it was.", "In our tests the cohesive energies of 22 transition metals missed by 0.4 eV per atom on average, and a compound carries its elements' errors in proportion.", "The states at the Fermi level are averaged over about 0.1 eV.", "A label such as Sr1 counts that element's sites, in the structure's order.", "The formation energy is relative to fcc Sr (ferromagnetic in r²SCAN+rVV10, unlike the real metal; the moments lower that metal by about 8 meV per Sr atom), fcc Ca and fcc Ir.", "Our list of phases has no other structure of this formula, so none was compared."], "caution": "Some of these results are doubtful; see the notes after them.", "values": {"formation_energy_eV_per_atom": -0.082, "energy_above_hull_meV_per_atom": 96, "cohesive_energy_eV_per_atom": 3.06, "band_gap_eV": 0.0, "states_at_fermi_level_per_eV_per_atom": 0.64, "unenhanced_sommerfeld_coefficient_mJ_per_K2_per_mol_of_atoms": 1.52, "density_g_per_cm3": 3.52, "volume_Å3_per_atom": 42.12, "magnetic_order": "ferromagnetic", "kind_of_order_is_decided_in_this_method": false, "net_moment_μB_per_formula_unit": 0.19, "formation_energy_with_spin_orbit_eV_per_atom": -0.063, "band_gap_with_spin_orbit_eV": 0.0, "states_at_fermi_level_with_spin_orbit_per_eV_per_atom": 0.66, "dimensions_of_bonding": 1, "is_polar": false, "nearest_neighbours_Å": {"Ca–Ir": 2.74, "Sr–Ir": 2.95}, "neighbours": {"Sr1": "1 Ir at 2.95 Å and 2 Sr at 3.72 Å", "Sr2": "2 Ir at 3.08 and 3.10 Å (110° apart), 3 Sr (1 at 3.56, 1 at 3.72 and 1 at 3.75 Å) and 2 Ca at 3.76 and 3.83 Å", "Ca": "1 Ir at 2.74 Å and 2 Sr at 3.76 and 3.83 Å", "Ir": "2 Ca at 2.74 Å and 5 Sr (1 at 2.95, 2 at 3.08 and 2 at 3.10 Å)"}, "lowest_mixture_of_other_formulas": [{"formula": "Ca3Ir", "space_group": "Pnma", "share_of_atoms": 0.444, "formation_energy_eV_per_atom": -0.29, "structure_is_from": "Alexandria"}, {"formula": "Sr6Ir", "space_group": "Pnma", "share_of_atoms": 0.389, "formation_energy_eV_per_atom": -0.128, "structure_is_from": "Alexandria"}, {"formula": "Sr", "share_of_atoms": 0.167}], "energy_above_that_mixture_meV_per_atom": 96}, "structure": {"cell": {"a": 12.141, "b": 9.15, "c": 9.531, "beta": 107.31}, "sites": [["Sr", "4e", 0, 0.086, 0.25], ["Sr", "8f", 0.0438, 0.3247, 0.9558], ["Ca", "8f", 0.2364, 0.4052, 0.3459], ["Ir", "4e", 0, 0.408, 0.25]], "relaxed_in": "r²SCAN+rVV10", "before_relaxation": {"source": "a calculated one from the Alexandria database", "space_group": "C2/c", "cell": {"a": 12.219, "b": 9.195, "c": 9.619, "beta": 107.91}, "sites": [["Sr", "4e", 0, 0.0841, 0.25], ["Sr", "8f", 0.0435, 0.3236, 0.9565], ["Ca", "8f", 0.237, 0.405, 0.348], ["Ir", "4e", 0, 0.408, 0.25]]}}, "notes_on_the_results": {"notes": ["The strongest bonds, judged by their lengths, form chains, and the shortest contact between those is Sr–Ca at 3.94 Å.", "The magnetic order is undecided, since no order with opposed spins was tried. DFT often gives a metal weak moments that the real one lacks, so this one's may not be real.", "The Sr–Ca contact of 3.94 Å isn't counted as a bond, but is at most 5% longer than the mean of the bonds in the metals Sr and Ca, so the crystal's bonding may well be three-dimensional after all."]}, "run_times": {"relaxation_and_ground_state": ["The learned potential PET-MAD, first guess at the structure, which DFT may not use (12 atoms): 14 s on 4 vCPUs (AMD EPYC).", "Our DFT code, r²SCAN+rVV10 single point (12 atoms, 18 k-points, spin-polarised): 84 s on 4 vCPUs (Intel Xeon).", "Our DFT code, r²SCAN+rVV10 single point, 3 runs (12 atoms, 75 k-points, light settings): from 5 s to 13 s (spin-polarised) on 16 vCPUs (AMD EPYC), summing to 30 s.", "Our DFT code, r²SCAN+rVV10 relaxation, 2 runs (12 atoms, spin-polarised): 50 s (72 k-points, 6 steps) and 63 s (192 k-points, 2 steps) on 16 vCPUs.", "Our DFT code, r²SCAN+rVV10 single point with band energies (12 atoms, 192 k-points, bands at 152 k-points, spin-polarised): 69 s on 16 vCPUs (AMD EPYC).", "Our DFT code, r²SCAN+rVV10 single point with density of states (12 atoms, 45 k-points, 360-point k-mesh for the density of states, spin-polarised): 31 s on 16 vCPUs (AMD EPYC).", "Our DFT code, r²SCAN+rVV10+SOC single point with density of states (12 atoms, 45 k-points, 360-point k-mesh for the density of states): 2.6 min on 16 vCPUs (Intel Xeon).", "Together these used 1.9 vCPU-hours."]}}